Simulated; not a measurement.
{"formula": "Cs3KCdCl6", "space_group": "R-3c", "property": "refractive index and optical absorption", "method": {"name": "r²SCAN+rVV10 by independent particles, moved to HSE06's gap, without excitons, local fields, phonons or spin–orbit coupling", "program": "dft", "known_error": "In our tests on 54 crystals with direct gaps over 1.2 eV, it missed the refractive index measured below the gap by 3% on average, while Abbe numbers were about a quarter too high, and absorption near the edge was often only half the measured."}, "notes": ["The onsets rest on HSE06's gap, which is too narrow in such halides, and leave out excitons, which lower a real edge and so take back part of that error. In our tests on five, that gap lay from 1.5 eV under the measured edge of absorption to 0.3 above it.", "The remaining notes are on the crystal's structure and ground state.", "The gap of a halide in r²SCAN+rVV10 is typically 25 to 35% too narrow, by our tests."], "structure": {"cell": {"a": 12.933, "c": 15.226}, "sites": [["Cs", "18e", 0.3722, 0, 0.25], ["K", "6a", 0, 0, 0.25], ["Cd", "6b", 0, 0, 0], ["Cl", "36f", 0.0225, 0.1755, 0.396]], "relaxed_in": "r²SCAN+rVV10", "starting_structure": "a guess, made by putting other elements into another crystal's structure, and relaxing or resizing it with learned potentials"}, "values": {"refractive_index_at_long_wavelengths": 1.65, "electronic_permittivity": 2.72, "refractive_index_at_589_nm": 1.67, "birefringence_at_long_wavelengths": 0.005, "birefringence_at_589_nm": 0.005, "abbe_number": 45, "onset_of_direct_absorption_at_1_per_μm_eV": 5.79, "onset_above_band_gap_eV": 0.19, "onset_of_direct_absorption_at_10_per_μm_eV": 6.25, "direct_absorption_at_589_nm_per_μm": 0, "efficiency_of_an_ideal_solar_cell_0.5_μm_thick_by_direct_absorption_percent": 0.0}, "ground_state": {"method": "r²SCAN+rVV10", "program": "dft", "energy_above_hull_meV_per_atom": 0, "magnetic_order": "none"}, "notes_on_the_results": {"notes": ["Every transition is moved up by 0.81 eV, which makes the least direct gap 5.69 eV, as in HSE06. The band gap in HSE06 is 5.59 eV, and without phonons nothing is absorbed between the two.", "The transition across r²SCAN+rVV10's least direct gap, at Γ, is forbidden or nearly so: its Kane energy 2|p|²/m is under 0.01 eV. The first transition at that point whose mean Kane energy is 1 eV or more lies 0.09 eV higher.", "Some polarisation reaches 1 per μm at 5.78 eV, and at 5.89 eV all of them do, a spread of 0.11 eV. By axis, it is first reached at 5.78 eV across c and 5.89 eV along c.", "Up to 13 eV, the mean ε₂, smoothed by 0.1 eV, has peaks of 1.2 at 6.6 eV, 3.1 at 7.9 eV, 3.1 at 8.6 eV and 3.0 at 10.4 eV."]}, "run_times": {"this_property": ["HSE06 single point (22 atoms, 2×2×2 k-mesh): 35 s on 16 vCPUs (Intel Xeon).", "r²SCAN+rVV10 single point with independent-particle optics (22 atoms, 3×3×3 k-mesh, 224 bands, k·p interpolation between the k-points): 2.3 min on 4 vCPUs (Intel Xeon).", "r²SCAN+rVV10 single point with independent-particle optics (22 atoms, 3×3×3 k-mesh, 1 k-point for the optics, 68 empty bands): 72 s on 4 vCPUs (Intel Xeon).", "Together these used 23 vCPU-minutes."]}}